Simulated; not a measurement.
{"formula": "Pd3Se2", "space_group": "R32", "property": "Bader charges", "method": {"name": "r²SCAN, with Bader's analysis of the density", "program": "our DFT code", "known_error": "In our tests on over 100 crystals, our DFT code's and VASP's mean charges of an element differed by 0.01 e in the median, and by about 0.3 e at most, in perchlorates, where our DFT code's match a calculation with all the electrons."}, "notes": ["A Bader charge is not an oxidation state: in a salt it's usually smaller, and in an alloy it also counts how the atoms share the space.", "Our own script averages the atoms' charges, and gives any maximum of the density on a bond between two like atoms of a non-metal or metalloid to those atoms.", "Electrons between the atoms, as in an electride, count as an atom's unless the density has a maximum there."], "caution": "The crystal's structure or ground state is in some doubt; see the notes after the results.", "values": {"mean_charges_e": {"Pd": 0.11, "Se": -0.17}, "mean_basin_volumes_Å3": {"Pd": 17.7, "Se": 20.7}}, "structure": {"cell": {"a": 6.458, "c": 7.854}, "sites": [["Pd", "9d", 0.2504, 0, 0], ["Se", "6c", 0, 0, 0.2528]], "relaxed_in": "r²SCAN", "starting_structure": "a calculated one from the Open Quantum Materials Database"}, "ground_state": {"method": "r²SCAN", "program": "our DFT code", "energy_above_hull_meV_per_atom": 16, "magnetic_order": "none"}, "notes_on_the_results": {"notes": ["The remaining notes are on the crystal's structure and ground state.", "Learned potentials relaxed some other structures of this formula and put them higher, and DFT didn't calculate them, so one may still be lower."]}, "run_times": {"this_property": ["Our DFT code, r²SCAN single point with Bader charges (5 atoms, 1,024 k-points): 24 s on 4 vCPUs (AMD EPYC)."]}}